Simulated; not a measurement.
{"formula": "LaRh2Al3", "space_group": "P6/mmm", "property": "relaxed structure and formation energy", "method": {"name": "r²SCAN", "program": "dft", "known_error": "On alloys and other crystals with few anions or none in our tests, it missed measured formation enthalpies by 0.05 eV per atom and volumes by 1.5% on average. Its competing phases and elements may have used any of our builds. Put on one zero, their energies agreed within 0.13 meV per atom in nine of ten, but about one magnetic run in fifty ended in another state."}, "notes": ["A learned potential took the relaxation's first steps, and DFT finished it. No distortion of lower symmetry was looked for, except any that an order of spins or orbitals brings, so the crystal may be unstable against one.", "The hull is built from a list of measured and predicted phases of these elements, in the same method. Most of those were relaxed by a learned potential and then loosely by DFT, which in a few left the potential's cell as it was.", "In our tests the cohesive energies of 22 transition metals missed by 0.4 eV per atom on average, and a compound carries its elements' errors in proportion.", "The states at the Fermi level are averaged over about 0.1 eV.", "The formation energy is relative to double hcp La, fcc Rh and fcc Al."], "caution": "Some of these results are doubtful; see the notes after them.", "structure": {"cell": {"a": 5.541, "c": 4.073}, "sites": [["La", "1a", 0, 0, 0], ["Rh", "2c", "1/3", "2/3", 0], ["Al", "3g", 0.5, 0, 0.5]], "relaxed_in": "r²SCAN", "before_relaxation": {"source": "a calculated one from the Alexandria database", "space_group": "P6/mmm", "cell": {"a": 5.547, "c": 4.108}, "sites": [["La", "1a", 0, 0, 0], ["Rh", "2c", "1/3", "2/3", 0], ["Al", "3g", 0.5, 0, 0.5]]}}, "values": {"formation_energy_eV_per_atom": -0.865, "energy_above_hull_meV_per_atom": 82, "cohesive_energy_eV_per_atom": 5.13, "band_gap_eV": 0.0, "states_at_fermi_level_per_eV_per_atom": 0.55, "unenhanced_sommerfeld_coefficient_mJ_per_K2_per_mol_of_atoms": 1.28, "density_g_per_cm3": 6.53, "volume_Å3_per_atom": 18.05, "magnetic_order": "ferromagnetic", "kind_of_order_is_decided_in_this_method": false, "net_moment_μB_per_formula_unit": 0.52, "dimensions_of_bonding": 3, "is_polar": false, "nearest_neighbours_Å": {"Rh–Al": 2.59, "La–Rh": 3.2}, "neighbours": {"La": "6 Rh at 3.20 Å, 12 Al at 3.44 Å and 2 La at 4.07 Å", "Rh": "6 Al at 2.59 Å, 3 Rh at 3.20 Å and 3 La at 3.20 Å", "Al": "4 Rh at 2.59 Å, 4 Al at 2.77 Å and 4 La at 3.44 Å [distorted icosahedron]"}, "lowest_mixture_of_other_formulas": [{"formula": "LaRhAl2", "space_group": "Cmcm", "share_of_atoms": 0.667, "formation_energy_eV_per_atom": -0.837, "structure_is_by_analogy": true}, {"formula": "RhAl", "space_group": "Pm-3m", "share_of_atoms": 0.333, "formation_energy_eV_per_atom": -1.167, "structure_is_from": "the Materials Project"}], "energy_above_that_mixture_meV_per_atom": 82}, "notes_on_the_results": {"notes": ["Another structure of this formula, one from Alexandria in space group Cmcm, lies 53 meV per atom below the crystal. That structure has a formation energy of −0.918 eV per atom and 18.4 Å³ per atom, and is listed with 12 atoms in its primitive cell. On its own mesh of k-points, that structure's gap is zero in r²SCAN.", "The magnetic order is undecided, since a rougher run with opposed spins, which are slight within the atomic spheres, ended near or below parallel spins and wasn't followed up. DFT often gives a metal weak moments that the real one lacks, so this one's may not be real."]}, "run_times": {"relaxation_and_ground_state": ["The learned potential PET-MAD, first guess at the structure, which DFT may not use (6 atoms): 12 s on 4 vCPUs (Intel Xeon).", "r²SCAN single point, 12 runs: from 7 s (6 atoms, 441 k-points, light settings) to 29 s (6 atoms, 441 k-points, spin-polarised, light settings) on 4 vCPUs (Intel Xeon), summing to 2.6 min.", "r²SCAN single point, 2 runs (12 atoms, spin-polarised, light settings): 6 s (240 k-points) and 13 s (216 k-points) on 16 vCPUs (Intel Xeon).", "r²SCAN relaxation, 2 runs (6 atoms): 5 s (972 k-points, 4 steps) and 9 s (441 k-points, spin-polarised, 5 steps) on 16 vCPUs (Intel Xeon).", "r²SCAN single point with band energies (6 atoms, 972 k-points, bands at 171 k-points, spin-polarised): 7 s on 16 vCPUs (Intel Xeon).", "Together these used 22 vCPU-minutes."]}}